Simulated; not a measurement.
{"formula": "K2FeF5", "space_group": "C2/m", "property": "Bader charges", "method": {"name": "r²SCAN+U (U = 2.5 eV on Fe), with Bader's analysis of the density", "program": "our DFT code", "known_error": "In our tests on over 100 crystals, our DFT code's and VASP's mean charges of an element differed by 0.01 e in the median, and by about 0.3 e at most, in perchlorates, where our DFT code's match a calculation with all the electrons."}, "notes": ["A Bader charge is not an oxidation state: in a salt it's usually smaller, and in an alloy it also counts how the atoms share the space.", "Our own script averages the atoms' charges, and gives any maximum of the density on a bond between two like atoms of a non-metal or metalloid to those atoms.", "The remaining notes are on the crystal's structure and ground state.", "In our tests on five chlorides and bromides, the gap in r²SCAN with a U was up to 1.5 eV too narrow. We have tested no fluoride, whose gap may be several eV too narrow.", "r²SCAN+U can choose the wrong magnetic order, or give one to a crystal that really has none."], "structure": {"cell": {"a": 13.051, "b": 5.716, "c": 7.259, "beta": 118.4}, "sites": [["K", "4i", 0.0276, 0, 0.7542], ["K", "4i", 0.3329, 0, 0.7282], ["Fe", "4i", 0.313, 0, 0.2224], ["F", "4e", 0.25, 0.25, 0], ["F", "4i", 0.1576, 0, 0.1937], ["F", "4i", 0.4438, 0, 0.1708], ["F", "8j", 0.1357, 0.2579, 0.5748]], "relaxed_in": "r²SCAN+U (U = 2.5 eV on Fe)", "starting_structure": "a measured one from the Crystallography Open Database"}, "values": {"mean_charges_e": {"K": 0.9, "Fe": 2.12, "F": -0.78}, "mean_basin_volumes_Å3": {"K": 18.5, "Fe": 7.2, "F": 14.9}}, "ground_state": {"method": "r²SCAN+U", "program": "our DFT code", "energy_above_hull_meV_per_atom": 0, "magnetic_order": "antiferromagnetic"}, "run_times": {"this_property": ["Our DFT code, r²SCAN+U single point with Bader charges (16 atoms, 200 k-points, spin-polarised): 32 s on 16 vCPUs (AMD EPYC)."]}}